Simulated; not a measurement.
{"material": "Pmc2₁ AlGaN₂(110) on Im-3m Fe(110)", "what": "A dielectric film's permittivity, and the inverse capacitance of its ideal interface, calculated in r²SCAN+rVV10", "check_against_measurements": "The interface capacitance from this method failed its check against measurements, so it is only an ideal, abrupt interface's and shouldn't be taken for a real device's. On six measured capacitors it did worse than guessing, being about 60 m²/F too low for two of amorphous Al₂O₃, for which sapphire stood in, and from 7 too low to 9 too high for the others. The permittivities were far better than guessing, but also missed the bars that were set beforehand: the static one through a few crystals with soft modes, and the electronic one narrowly.", "cell": {"method": "Both lattices are from r²SCAN+rVV10 in VASP, and the electrode is strained to fit the film. This is the pair's smallest fit, whose faces needn't be those that would grow. The learned potential PET-MAD, with D3's dispersion, relaxed 32 placings and chose the endings and how the two lie. The potential has no spin, so it held the electrode rigid, with stand-ins for any Fe or Co. r²SCAN+rVV10 in our DFT code then relaxed the stack to 0.01 eV/Å, within any symmetry that it nearly had, and with the electrode's last 3 Å held where that potential left it. In DFT the electrode started as a ferromagnet. It wasn't searched for unstable modes, and nothing tests whether the two would react.", "film": {"bulk_lattice_lengths_A": [3.141, 5.435, 5.088], "atoms": 128, "thickness_between_outer_atoms_A": 20.1, "plane_at_the_interface_before_relaxing": "4 N and 2 Al and 2 Ga"}, "electrode": {"bulk_lattice_lengths_A": [2.855, 2.855, 2.855], "atoms": 55, "thickness_between_outer_atoms_A": 8.3, "plane_at_the_interface_before_relaxing": "11 Fe", "strain_in_the_plane": "+2.1% and −1.3%"}, "shortest_distance_across": "1.95 Å, from the electrode's Fe to the film's N"}, "warnings": ["The film is one ordered cell that stands in for an alloy, and its face is named on that cell's axes."], "definitions": "The permittivity is along the film's normal. For a film of thickness t, 1/C per area is t/(ε ε₀) plus this one interface's inverse capacitance, and a capacitor's other interface adds its own. t counts from where the film would begin if all its atoms had the density of its middle, and each Å by which that plane is moved into the film adds 11.29/ε m²/F. A negative value only means that the film acts thinner than t. The added oxide thickness is the same quantity in Å of SiO₂. The electrode's imperfect screening is included. A small part of that, the Fermi level's rise within its bands, was worked out from its levels outside the program. Here t counts from 0.97 Å above the electrode's highest atom. Our DFT code's own output counts t from the input's dielectric_boundary, midway between the two sides, and lacks that small part, so it prints another value.", "with_relaxed_ions": {"method": "r²SCAN+rVV10, on 4×3 k-points with 0.15 eV of Gaussian smearing. A charged sheet over the film draws in 3×10¹² electrons per cm², and the values come from a straight line through the potential's change in the film. The ions relax in its field, at 0 K, with the film free along its normal and in shear but clamped in its plane. Constant forces cancel those that the first relaxation left.", "program": "Our DFT code (PAW, 500 eV)", "known_error": "The permittivity was a median of 4% from measurements at room temperature, on 39 crystals, but four of the five measured above 30 came out 18 to 110% too high. The inverse capacitance failed its check, and in trials on about 40 stacks a thicker film, a tighter relaxation or an electrode's finer k-mesh moved it by up to 0.8 m²/F, but for one that then fell into another structure.", "moment_of_the_cell_bohr_magnetons": 148.7, "errors_from_the_lines_bend_and_any_leak_alone": {"permittivity": 0.07, "inverse_capacitance_m2_per_F": 0.1}, "static_permittivity": 8.78, "inverse_interface_capacitance_m2_per_F": -1.3, "added_oxide_thickness_A": -0.4}, "with_frozen_ions": {"method": "r²SCAN+rVV10, on 4×3 k-points with 0.15 eV of Gaussian smearing. A charged sheet over the film draws in 3×10¹² electrons per cm², and the values come from a straight line through the potential's change in the film. The ions are frozen.", "program": "Our DFT code (PAW, 500 eV)", "known_error": "The permittivity was 5% too high on average, against 36 measured crystals. This inverse capacitance wasn't compared with measurements. A k-mesh twice as fine moved it by up to 0.3 m²/F on ten electrodes. VASP repeated it within 0.5 on five of the six stacks that had a value in both codes.", "moment_of_the_cell_bohr_magnetons": 148.7, "errors_from_the_lines_bend_and_any_leak_alone": {"permittivity": 0.03, "inverse_capacitance_m2_per_F": 0.2}, "electronic_permittivity": 4.76, "inverse_interface_capacitance_m2_per_F": -1.7, "added_oxide_thickness_A": -0.6}, "bulk_crystal": {"method": "The dielectric response of the film's bulk crystal in r²SCAN+rVV10, along the film's normal, at 0 K and in a fixed cell", "program": "our DFT code", "known_error": "Against measurements, the electronic value was 5% too high on average (41 crystals). The static one was a median of 5% off (43), but up to 60% too high where a mode is soft, and over three times too high in rutile.", "pressure_at_this_lattice_GPa": -0.4, "static_permittivity": 8.62, "electronic_permittivity": 4.74}, "structure": {"about": "As relaxed above. The first 128 atoms are the film's.", "cell_in_the_plane_A": [[0.0, 6.278], [-10.175, 0.0]], "symbols": "N Ga Al N N Al Ga N N Ga Al N N Al Ga N N Ga Al N N Al Ga N N Ga Al N N Al Ga N N Ga Al N N Al Ga N N Ga Al N N Al Ga N N Ga Al N N Al Ga N N Ga Al N N Al Ga N N Ga Al N N Al Ga N N Ga Al N N Al Ga N N Ga Al N N Al Ga N N Ga Al N N Al Ga N N Ga Al N N Al Ga N N Ga Al N N Al Ga N N Ga Al N N Al Ga N N Ga Al N N Al Ga N Fe Fe Fe Fe Fe Fe Fe Fe Fe Fe Fe Fe Fe Fe Fe Fe Fe Fe Fe Fe Fe Fe Fe Fe Fe Fe Fe Fe Fe Fe Fe Fe Fe Fe Fe Fe Fe Fe Fe Fe Fe Fe Fe Fe Fe Fe Fe Fe Fe Fe Fe Fe Fe Fe Fe", "positions_A": "-4.26 2.21 36.03; -2.46 2.18 35.82; -2.44 5.31 35.81; -4.19 5.28 36.04; -1.64 3.77 35.22; -9.92 3.76 35.26; -9.92 0.59 35.26; -1.70 0.58 35.15; -4.28 3.78 33.38; -2.34 3.75 33.32; -2.32 0.61 33.32; -4.20 0.57 33.34; -1.66 5.35 32.47; -9.94 5.32 32.47; -9.93 2.17 32.47; -1.73 2.15 32.43; -4.28 5.35 30.66; -2.32 5.33 30.64; -2.32 2.18 30.63; -4.20 2.15 30.62; -1.66 0.65 29.75; 0.23 0.62 29.74; 0.23 3.74 29.73; -1.73 3.72 29.71; -4.27 0.65 27.94; -2.32 0.62 27.92; -2.31 3.75 27.92; -4.20 3.72 27.90; -1.66 2.22 27.03; 0.23 2.19 27.02; 0.23 5.32 27.02; -1.73 5.29 27.00; -4.27 2.22 25.23; -2.32 2.20 25.20; -2.31 5.33 25.20; -4.20 5.30 25.19; -1.66 3.79 24.31; 0.23 3.77 24.31; 0.23 0.61 24.30; -1.73 0.59 24.27; -4.27 3.79 22.51; -2.32 3.77 22.48; -2.31 0.62 22.47; -4.20 0.59 22.48; -1.66 5.37 21.58; 0.23 5.34 21.59; 0.23 2.19 21.59; -1.73 2.16 21.54; -4.27 5.36 19.81; -2.31 5.35 19.74; -2.31 2.20 19.74; -4.20 2.16 19.77; -1.66 0.67 18.83; 0.23 0.64 18.89; 0.23 3.77 18.88; -1.73 3.73 18.80; -4.25 0.65 17.12; -2.31 0.64 16.96; -2.30 3.77 16.98; -4.19 3.73 17.08; -1.66 2.26 15.95; -9.91 2.23 16.21; -9.88 5.37 16.11; -1.71 5.32 16.05; -9.35 2.21 36.03; -7.55 2.18 35.82; -7.53 5.31 35.81; -9.28 5.28 36.04; -6.73 3.77 35.22; -4.83 3.76 35.26; -4.83 0.59 35.26; -6.79 0.58 35.15; -9.37 3.78 33.38; -7.42 3.75 33.32; -7.41 0.61 33.32; -9.29 0.57 33.34; -6.74 5.35 32.47; -4.85 5.32 32.47; -4.85 2.17 32.47; -6.81 2.15 32.43; -9.36 5.35 30.66; -7.41 5.33 30.64; -7.40 2.18 30.63; -9.29 2.15 30.62; -6.75 0.65 29.76; -4.85 0.62 29.74; -4.86 3.74 29.73; -6.82 3.72 29.72; -9.36 0.65 27.94; -7.40 0.62 27.93; -7.40 3.75 27.92; -9.29 3.72 27.90; -6.75 2.22 27.04; -4.86 2.19 27.02; -4.86 5.32 27.02; -6.82 5.29 27.00; -9.36 2.22 25.23; -7.40 2.20 25.21; -7.40 5.32 25.21; -9.29 5.30 25.19; -6.75 3.79 24.32; -4.86 3.76 24.31; -4.86 0.61 24.30; -6.82 0.59 24.28; -9.36 3.80 22.51; -7.40 3.77 22.49; -7.40 0.62 22.49; -9.29 0.59 22.48; -6.75 5.37 21.60; -4.86 5.34 21.60; -4.86 2.19 21.59; -6.82 2.16 21.57; -9.36 5.38 19.80; -7.40 5.34 19.76; -7.40 2.19 19.77; -9.29 2.17 19.77; -6.74 0.67 18.88; -4.85 0.62 18.90; -4.86 3.76 18.89; -6.82 3.72 18.84; -9.34 0.69 17.12; -7.39 0.66 17.03; -7.39 3.75 17.03; -9.28 3.76 17.07; -6.75 2.23 16.05; -4.84 2.19 16.23; -4.85 5.32 16.11; -6.80 5.31 16.21; -2.20 4.09 6.00; -3.59 3.81 8.01; -2.21 4.09 10.01; -3.56 3.83 12.03; -2.19 4.16 14.19; -4.05 5.80 6.00; -5.44 5.52 8.01; -4.06 5.81 10.02; -5.47 5.53 12.04; -4.01 5.91 13.89; -1.28 0.10 6.00; -2.67 6.09 8.01; -1.27 0.09 10.01; -2.63 6.10 12.02; -1.27 0.04 14.16; -3.13 1.81 6.00; -4.52 1.52 8.01; -3.14 1.81 10.02; -4.50 1.54 12.06; -3.09 1.89 14.14; -4.98 3.52 6.00; -6.37 3.24 8.01; -4.98 3.52 10.04; -6.37 3.23 12.08; -4.89 3.62 13.95; -6.83 5.23 6.00; -8.22 4.95 8.01; -6.82 5.23 10.02; -8.18 4.94 12.03; -6.87 5.24 14.27; -5.90 1.24 6.00; -7.29 0.95 8.01; -5.91 1.24 10.04; -7.30 0.95 12.09; -5.86 1.31 14.08; -7.75 2.95 6.00; -9.14 2.67 8.01; -7.75 2.95 10.03; -9.12 2.64 12.03; -7.78 2.82 14.20; -9.60 4.66 6.00; -0.82 4.38 8.01; -9.60 4.66 10.02; -0.84 4.35 12.01; -9.56 4.53 13.84; -8.68 0.67 6.00; -10.07 0.38 8.01; -8.67 0.67 10.03; -10.09 0.36 12.02; -8.80 0.57 14.04; -0.35 2.38 6.00; -1.74 2.10 8.01; -0.35 2.38 10.02; -1.77 2.09 12.02; -0.41 2.35 13.93"}, "run_times": ["structure search with the learned potential PET-MAD and D3 (183 atoms): 381 s on 16 vCPUs (AMD EPYC).", "r²SCAN+rVV10 relaxation of the stack in our DFT code (183 atoms): 1,846 s on 32 vCPUs (AMD EPYC).", "r²SCAN+rVV10 gating of the stack with frozen ions in our DFT code (183 atoms): 1,218 s on 60 vCPUs (Intel Xeon).", "r²SCAN+rVV10 gating of the stack with relaxed ions in our DFT code (183 atoms): 4,314 s on 60 vCPUs (Intel Xeon).", "r²SCAN+rVV10 dielectric response of the bulk crystal in our DFT code (8 atoms): 27 s on 16 vCPUs (AMD EPYC)."]}